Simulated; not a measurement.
{"formula": "Bi2CdS4", "space_group": "C2/m", "property": "the band gap in the modified Becke–Johnson potential, a semilocal stand-in for a hybrid", "method": {"name": "the mBJ potential, starting from the crystal as relaxed in r²SCAN+rVV10", "program": "VASP 6.6.1", "run_in": "mBJ", "in_general": "Tran and Blaha's potential (2009) is made for gaps. It is self-consistent on the ground state's structure and magnetic order, without spin–orbit coupling. In our tests against measured gaps, it erred by 0.2 eV without bias for 29 common s–p semiconductors, where r²SCAN was 0.55 too low. mBJ averaged 0.7 too low for wide-gap insulators, 0.4 for empty d shells and 1.3 for copper(I). Open d shells can be far off. VASP gives the potential and its levels, and our own scripts find the band edges.", "caveats": ["The authors of mBJ fitted its two parameters to the measured band gaps of 23 solids, and this crystal may have been among them."]}, "values": {"band_gap_in_mBJ_in_eV": 2.0, "excess_of_the_least_direct_gap_over_the_band_gap_in_mBJ_in_eV": 0.12}, "structure": {"cell": {"a": 13.032, "b": 3.976, "c": 14.695, "beta": 116.31}, "sites": [["Bi", "4i", 0.2157, 0, 0.3683], ["Bi", "4i", 0.3485, 0, 0.1414], ["Cd", "2a", 0, 0, 0], ["Cd", "2c", 0, 0, 0.5], ["S", "4i", 0.0054, 0, 0.1762], ["S", "4i", 0.1761, 0, 0.6828], ["S", "4i", 0.3348, 0, 0.9573], ["S", "4i", 0.3933, 0, 0.5565]], "relaxed_in": "r²SCAN+rVV10", "starting_structure": "a calculated one from the Open Quantum Materials Database"}, "notes_on_the_results": {"notes": ["Band gap in mBJ, by VASP, on the structure that r²SCAN+rVV10 gave: 2.00 eV, indirect, from a point near k = (0.08, 0.19, 0) to a point near k = (0.69, 0, 0.02). The least direct gap is 2.12 eV, at a point near k = (0.66, 0, −0.04). Here k is in the reciprocal axes of the conventional cell.", "The potential's strength c, which follows from the cell's mean of |∇ρ|/ρ, is 1.25. Becke and Johnson's own potential has c = 1.", "Band gap in r²SCAN+rVV10 itself, by our DFT code in the ground state: 1.62 eV, indirect, from a point near k = (0.01, 0.19, 0.01) to a point near k = (0.67, 0, 0)."]}, "run_times": {"this_calculation": ["VASP, mBJ ground state and band-edge search (14 atoms, 36 k-points): 7.1 min on 16 vCPUs (Intel Xeon)."]}}